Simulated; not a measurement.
{"formula": "Pd8Au2Te", "space_group": "Immm", "property": "optical response and colour of a metal", "method": {"name": "r²SCAN", "program": "dft", "known_error": "In our tests on 21 metals, its reflectance near 633 nm missed the measured one by 4 percentage points in the median, but by 19 to 28 in copper, TiN and AuAl₂, and in an earlier test by 38 in VN."}, "notes": ["The spectrum is that of independent particles, without local fields or spin–orbit coupling. The free electrons' damping isn't calculated, but taken as 0.1 eV. The transitions between bands are smeared by 0.1 eV, and their lifetimes, which would smooth peaks and dips, are left out.", "A reflectance is a flat surface's at normal incidence, and the colour is that of its mirror reflection in daylight. They and ε are means over polarisations. The film is free-standing and has that mean ε, and the sunlight is AM1.5G. The sphere is far smaller than the wavelength, and a value for a range is a mean over photon energy.", "The lowest plasmon is taken as the first energy at which ε₁ rises through zero with an ε₂ under 2, or under 5 if that zero is sharp."], "structure": {"cell": {"a": 4.665, "b": 5.707, "c": 13.844}, "sites": [["Pd", "4g", 0, 0.2515, 0], ["Pd", "4i", 0, 0, 0.178], ["Pd", "8l", 0, 0.2458, 0.3483], ["Au", "4j", 0.5, 0, 0.3256], ["Te", "2b", 0, 0.5, 0.5]], "relaxed_in": "r²SCAN", "starting_structure": "a calculated one from the Alexandria database"}, "values": {"unscreened_plasma_energy_of_free_electrons_eV": 4.07, "least_unscreened_plasma_energy_over_polarisations_eV": 3.56, "polarisation_of_plasmon_and_onset": "along c", "lowest_plasmon_eV": null, "interband_onset_eV": null, "reflectance_percent": {"450 nm": 54, "550 nm": 57, "633 nm": 62, "650 nm": 63}, "permittivity_at_633_nm": {"ε1": -7.8, "ε2": 17}, "interband_ε2": {"0.5 eV": 89, "0.75 eV": 57, "1 eV": 41, "1.25 eV": 33, "1.5 eV": 28, "2 eV": 16, "3 eV": 11, "5 eV": 4.8}, "plasmonic_quality_−ε1/ε2_at_633_nm": 0.46, "colour_CIELAB": {"L*": 80, "a*": 2, "b*": 3, "C*": 4}, "sunlight_absorbed_by_an_opaque_piece_percent": 35, "daylight_through_a_10_nm_film_percent": 28, "width_of_hyperbolic_range_eV": 0.0, "absorption_of_a_small_sphere_in_water_um2_per_um3": {"400 to 700 nm": 19, "700 to 1350 nm": 4.4}, "mean_interband_ε2_from_800_to_2500_nm": 46}, "ground_state": {"method": "r²SCAN", "program": "dft", "energy_above_hull_meV_per_atom": 44, "magnetic_order": "none"}, "notes_on_the_results": {"notes": ["The free electrons' plasma energy is 4.07 eV (3.6 along a, 4.3 along b and 4.3 along c). The plasmon is given for light polarised along c, where the crystal conducts best. That polarisation's ε₁ first rises through zero at 6.42 eV, but with an ε₂ of 3.4 that is too damped to count as a plasmon. With such a loss a zero counts only if its width is under a fifth of its energy, and this one's width is 3.73 eV. That polarisation has no plasmon up to 24 eV.", "For light polarised along c, the ε₂ of the transitions between bands is already over 1 at 0.3 eV, the lowest energy that is looked at, so no onset is given.", "At 633 nm, depending on the polarisation, it reflects 63% along a, 61% along b and 60% along c, a contrast of 3 points.", "The absorption of a small sphere of it in water has no strong, clear peak between 0.5 and 5 eV, but rises to 91 μm² per μm³ by 5 eV. The sphere's plasmon needs ε₁ near −3.5 and a small ε₂.", "From 5.60 eV to 6.45 eV, ε₁ is negative for one polarisation and positive for another. But to count as hyperbolic it has to be larger in size than ε₂ in both, and no such range is 0.05 eV wide. Within that stretch it comes nearest at 6.12 eV, where ε is 0.27 + 3.6i along a, −0.22 + 4.2i along b and −0.28 + 3.7i along c.", "The remaining notes are on the crystal's structure and ground state.", "Another structure of this formula, one from Alexandria in space group C2/m, lies 38 meV per atom below the crystal."]}, "run_times": {"this_property": ["r²SCAN single point with independent-particle optics (11 atoms, 320 k-points, 160-point k-mesh for the optics, 195 bands, k·p interpolation between the k-points): 4.9 min on 4 vCPUs (Intel Xeon)."]}}